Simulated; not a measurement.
{"formula": "Mo6AlGe", "space_group": "Pm-3", "property": "relaxed structure and formation energy", "method": {"name": "r²SCAN", "program": "dft", "known_error": "On alloys and other crystals with few anions or none in our tests, it missed measured formation enthalpies by 0.05 eV per atom and volumes by 1.5% on average. Its competing phases and elements may have used one too. Put on one zero, their energies agreed within 0.13 meV per atom in nine of ten, but about one magnetic run in fifty ended in another state."}, "notes": ["A learned potential took the relaxation's first steps, and DFT finished it. No distortion of lower symmetry was looked for, except any that an order of spins or orbitals brings, so the crystal may be unstable against one.", "The hull is built from a list of measured and predicted phases of these elements, in the same method. Most of those were relaxed by a learned potential and then loosely by DFT, which in a few left the potential's cell as it was.", "In our tests the cohesive energies of 22 transition metals missed by 0.4 eV per atom on average, and a compound carries its elements' errors in proportion.", "The states at the Fermi level are averaged over about 0.1 eV.", "The formation energy is relative to bcc Mo, fcc Al and diamond Ge.", "Our list of phases has no other structure of this formula, so none was compared."], "structure": {"cell": {"a": 4.941}, "sites": [["Mo", "6f", 0.2501, 0, 0.5], ["Al", "1a", 0, 0, 0], ["Ge", "1b", 0.5, 0.5, 0.5]], "relaxed_in": "r²SCAN", "before_relaxation": {"source": "a calculated one, made by putting other elements into a structure from the Materials Project or the Crystallography Open Database and relaxing it with the learned potential PET-OMat", "space_group": "Pm-3", "cell": {"a": 4.96}, "sites": [["Mo", "6f", 0.2494, 0, 0.5], ["Al", "1a", 0, 0, 0], ["Ge", "1b", 0.5, 0.5, 0.5]]}}, "values": {"formation_energy_eV_per_atom": -0.221, "energy_above_hull_meV_per_atom": 0, "cohesive_energy_eV_per_atom": 5.38, "band_gap_eV": 0.0, "states_at_fermi_level_per_eV_per_atom": 0.5, "unenhanced_sommerfeld_coefficient_mJ_per_K2_per_mol_of_atoms": 1.17, "density_g_per_cm3": 9.3, "volume_Å3_per_atom": 15.08, "magnetic_order": "none", "dimensions_of_bonding": 3, "is_polar": false, "nearest_neighbours_Å": {"Mo–Mo": 2.47, "Mo–Al": 2.76, "Mo–Ge": 2.76}, "neighbours": {"Mo": "10 Mo (2 at 2.47 and 8 at 3.03 Å), 2 Ge at 2.76 Å and 2 Al at 2.76 Å", "Al": "12 Mo at 2.76 Å [icosahedron]", "Ge": "12 Mo at 2.76 Å [icosahedron]"}, "lowest_mixture_of_other_formulas": [{"formula": "Mo12AlGe3", "space_group": "Pmmm", "share_of_atoms": 0.667, "formation_energy_eV_per_atom": -0.19, "structure_is_by_analogy": true}, {"formula": "Mo3Al", "space_group": "Pm-3n", "share_of_atoms": 0.333, "formation_energy_eV_per_atom": -0.257, "structure_is_from": "the Materials Project"}], "energy_above_that_mixture_meV_per_atom": -8}, "notes_on_the_results": {"notes": ["The relaxed crystal is itself among the listed phases, one built by analogy with a form of Mo₆AlSi.", "No lower state came from starting with parallel spins."]}, "run_times": {"relaxation_and_ground_state": ["The learned potential PET-MAD, first guess at the structure, which DFT may not use (8 atoms): 11 s on 4 vCPUs (Intel Xeon).", "r²SCAN single point, 5 runs (8 atoms): from 5 s (5×5×5 k-mesh, spin-polarised) to 10 s (250 k-points, spin-polarised, light settings) on 4 vCPUs, summing to 38 s.", "r²SCAN relaxation (8 atoms, 432 k-points, 5 steps): 20 s on 4 vCPUs (Intel Xeon Platinum 8375C).", "r²SCAN single point with band energies (8 atoms, 432 k-points, bands at 139 k-points): 9 s on 4 vCPUs (AMD EPYC 9R45).", "Together these used 5.2 vCPU-minutes."]}}